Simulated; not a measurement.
{"step": "BO* → B* + O*", "face": "Al₃Ta(110)", "about": "Part of a survey of atoms and small clusters of C, B, Si and P, some with N or O, which a precursor or co-reactant might leave in the thermal atomic layer deposition of Al3Ta on itself. The slab was cut from the crystal at rev-vdW-DF2's lattice (a = 3.846, c = 8.550 Å), and is 8.1 Å thick, with its lowest 57% of atoms held and Al outermost. In rev-vdW-DF2 it had the lowest surface energy of 23 endings of 9 low-index faces that aren't polar, each in its smallest cell, at chemical potentials midway between those of the film's equilibria with its two neighbouring solids. In rev-vdW-DF2's tests of this slab with Cl, CO and an adatom, a finer k-mesh than the energies' moved an energy of adsorption by up to 0.01 eV (0.7%), a wider cell (where the site was the same) by 0.01 eV (0.6%), and more held layers by 0.04 eV (2.3%), where the percentages are of those energies' mean size.", "method": "Plane-wave PAW DFT in our DFT code. rev-vdW-DF2 made the structures and vibrations, from starts that learned potentials proposed, and r²SCAN+rVV10, optB88-vdW and RPBE are single points on those structures. optB88-vdW is close kin to rev-vdW-DF2, so their agreement shows little, and RPBE has no dispersion, so it binds large fragments too weakly. A star marks what is adsorbed. Each fragment is alone in its cell on a clean face, where a film that grows is crowded and rough. Energies are electronic, with no zero-point energy unless they say so. The slab is Al66Ta18, with its lowest 48 atoms held, in a cell of 1.40 nm² by 22.5 Å, with a dipole correction. Its k-mesh is 2×2 shifted for structures and 3×3 for energies, which are extrapolated from a Gaussian smearing of 0.2 eV. Each energy had a search for lower electronic states. rev-vdW-DF2's also tested for a magnet, and the other methods have spin only where it found one. Wavenumbers are with the slab held still, so by the reduced mass the stretch of a bond to one of its atoms is too low, by up to about half where that atom is much the lighter. Reactants and products are each at their lowest found, and apart, from runs that aren't among those timed here. Atoms count as bonded within 1.22 times the sum of their covalent radii plus 0.1 Å, and hollows of different stacking aren't told apart.", "search": "The learned potential PET-MAD began 18 scans and 40 guesses with the bonds half made, and refined the lowest, which it also tried at 24 other places. Another learned potential climbed from 32 copies of the lowest tops. DFT tried 4 of the lowest paths, and a lower one may exist. Moves between sites and conformers are taken to be faster than the step. One calculator jumped between all these structures, which is the likely cause of any warning on its trajectory's energy.", "known_errors": ["Against 15 barriers of small molecules on Ru, Rh, Ir and NiAl, derived from measurements (three are those of functionals that match molecular beams, one of them RPBE), the mean absolute error was 0.41 eV (46% of the mean size) in rev-vdW-DF2, 0.50 (55%) in r²SCAN+rVV10, 0.35 (39%) in optB88-vdW and 0.16 (18%) in RPBE. On average rev-vdW-DF2 put the 7 from the gas 0.56 eV (77%) too low, the 5 splittings on the surface 0.29 eV (31%) too low and the 3 recombinations 0.28 eV (22%) too high. In rev-vdW-DF2, 29 differences between them of over 0.2 eV (0.87 on average) were 58% off, and 86% had the right sign. So rev-vdW-DF2 missed our pass mark (0.2 eV and 25%, with differences under 50% off and 85% right in sign). RPBE met it. Trends between faces are barely tested. No measured case had a halogen, a precursor or a large ligand, or was on Mo or a silicide.", "No measured case had B, Si, P, a bare cluster or a C–C scission, and the error in an energy of formation grows with each atom.", "A random 162 steps were searched again on PET-MAD alone, about three times as hard and from another seed. In rev-vdW-DF2 its top was over 0.1 eV lower (about 14% of a typical barrier) in 24, and that much higher in 11. Only 10 of the lower ones were converged saddles that lead to the products, and those were at most 0.5 eV lower.", "As a test of the program alone, VASP made r²SCAN+rVV10 single points on the same structures for 1099 steps of smaller fragments without spin. Its barriers differed from our DFT code's by a mean 0.004 eV (0.6% of their mean size), and by at most 0.03."], "outcome": "The top is a saddle that was converged on DFT's forces, with a negative curvature along its mode. DFT relaxations from its two sides gave the structures before and after it. Those could stop at 0.05 eV/Å, so either may be a shelf and no true minimum.", "top_above_the_reactants_eV": {"rev-vdW-DF2": 1.46, "r²SCAN+rVV10": 1.59, "optB88-vdW": 1.4, "RPBE": 1.57, "range": "0.19 eV, 13% of their mean size (0.19 eV without RPBE)"}, "reaction_energy_eV": {"rev-vdW-DF2": 0.76, "r²SCAN+rVV10": 0.79, "optB88-vdW": 0.69, "RPBE": 0.94, "range": "0.25 eV, 31% of their mean size (0.10 eV without RPBE)", "signs": "agree"}, "rates": {"about": "By transition-state theory, at kT/h over the highest in free energy of the top and the two sides, with no tunnelling, diffusion or count of equivalent paths. Where two fragments meet, a constant is per site, and is to be multiplied by both coverages. The adsorbate's atoms vibrate harmonically on a rigid slab, with imaginary modes and those under 50 cm⁻¹ raised to that, which understates the entropy of what is loosely bound.", "°C": [200, 300, 400], "forward": {"rev-vdW-DF2_zero_point_change_to_the_top_eV": -0.04, "rev-vdW-DF2_prefactor_over_the_top_at_300_°C_per_s": "2.0e+12", "log10_rate_constant_per_s": {"rev-vdW-DF2": [-2.8, -0.1, 1.7], "r²SCAN+rVV10": [-4.2, -1.3, 0.7], "optB88-vdW": [-2.1, 0.4, 2.2], "RPBE": [-4.0, -1.1, 0.9], "range": [2.1, 1.7, 1.5], "range_without_RPBE": [2.1, 1.7, 1.5]}}, "backward": {"rev-vdW-DF2_zero_point_change_to_the_top_eV": -0.02, "rev-vdW-DF2_prefactor_over_the_top_at_300_°C_per_s": "6.2e+12", "log10_rate_constant_per_s": {"rev-vdW-DF2": [5.5, 6.8, 7.7], "r²SCAN+rVV10": [4.4, 5.9, 7.0], "optB88-vdW": [5.4, 6.7, 7.6], "RPBE": [6.3, 7.5, 8.3], "range": [1.9, 1.6, 1.3], "range_without_RPBE": [1.1, 0.9, 0.7]}}}, "in_rev-vdW-DF2": {"apart": {"BO*": "B to 2 Al and 1 Ta; O to 1 Al", "B*": "B to 3 Al and 1 Ta", "O*": "O to 2 Al and 1 Ta"}, "along_the_path": {"before": {"eV_against_the_top_on_the_structures_mesh": -1.46, "parting_B1–O2_Å": 1.31, "bonded": "B to 2 Al and 1 Ta; O to 1 Al"}, "top": {"eV_against_the_top_on_the_structures_mesh": 0.0, "parting_B1–O2_Å": 2.36, "bonded": "B to 3 Al and 1 Ta; O to 2 Al"}, "after": {"eV_against_the_top_on_the_structures_mesh": -0.64, "parting_B1–O2_Å": 3.36, "bonded": "B to 3 Al and 1 Ta; O to 2 Al and 1 Ta"}}, "at_the_top": {"bonds_to_the_slab_Å": {"B1–Al(s)": [2.08, 2.2, 2.39], "B1–Ta(s)": [2.14], "O2–Al(s)": [1.77, 1.79]}, "bader_charge_e": -3.27, "bader_charges_e": {"B1": -1.67, "O2": -1.6}, "work_function_eV": {"clean": 4.01, "with_it": 4.3}, "d_band_centre_of_the_bonded_atoms_when_clean_eV": 0.47, "largest_move_of_a_slab_atom_Å": 0.28, "wavenumbers_cm-1": "149i 315 412 503 540 559", "structure_Å": "B1 0.00 0.00 0.40; O2 -1.27 -1.83 1.18; Ta(s) 1.35 -0.25 -1.24; Al(s) -1.42 -0.15 -1.26; Al(s) -0.01 2.08 0.22; Al(s) 0.08 -2.37 0.16; Al(s) -2.67 -2.26 0.16"}}, "run_times": ["a search for a fragment's poses with the learned potential PET-MAD (86 atoms): 132 s on 16 vCPUs (AMD EPYC).", "a search for a step's saddles with the learned potential PET-MAD (86 atoms): 386 s on 16 vCPUs (AMD EPYC).", "rev-vdW-DF2 search for a saddle and its ends in our DFT code, with the learned potential PET-MAD choosing the steps, 2 runs (86 atoms): 670 to 3,468 s each on 16 vCPUs (Intel Xeon).", "rev-vdW-DF2 relaxation of a slab in our DFT code (84 atoms): 35 s on 16 vCPUs (AMD EPYC).", "rev-vdW-DF2 single point on a slab in our DFT code, with a search for lower electronic states, 3 runs (84 to 86 atoms): 15 to 209 s each on 16 vCPUs (AMD EPYC).", "r²SCAN+rVV10 single point on a slab in our DFT code, with a search for lower electronic states, 2 runs (84 to 86 atoms): 89 to 119 s each on 16 vCPUs (AMD EPYC).", "optB88-vdW single point on a slab in our DFT code, with a search for lower electronic states, 2 runs (84 to 86 atoms): 43 to 48 s each on 16 vCPUs (AMD EPYC).", "RPBE single point on a slab in our DFT code, with a search for lower electronic states, 2 runs (84 to 86 atoms): 25 to 51 s each on 16 vCPUs (AMD EPYC).", "searches for saddles and their ends with a learned potential, and not DFT (86 atoms): 25 s on one shared H100.", "rev-vdW-DF2 force constants of an adsorbate by finite differences in our DFT code (86 atoms): 238 s on 16 vCPUs (Intel Xeon)."]}